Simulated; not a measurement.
{"material": "amorphous Hf₅₄Si₂₄Ti₁₁Zr₁₁ oxide", "nominal_atomic_percent": {"Hf": 18.0, "O": 66.67, "Si": 8.0, "Ti": 3.67, "Zr": 3.67}, "how_its_cells_were_made": "The learned potential PET-MAD-S 1.6 cooled 6 melts of about 100 atoms (starting temperature 4200 to 4500 K) at 92 to 98 K/ps, with its pressure corrected to DFT's, to 45% of their starting temperature, and then to 300 K in a few ps. VASP, in r²SCAN+rVV10 without spin, then relaxed each glass's atoms and volume at 0 K. Springs kept the hot anions from pairing. So fast a quench leaves more disorder than a real glass has, and the composition may really crystallise or unmix.", "cell": "Number 4 of 6. One cell's values scatter about the glass's.", "atoms_in_the_cell": {"Hf": 18, "O": 68, "Si": 8, "Ti": 4, "Zr": 4}, "structure": {"method": "A learned potential's quench, last relaxed in r²SCAN+rVV10 by our DFT code.", "cubic_cell_side_angstrom": 10.8, "positions_angstrom": {"Hf": [[6.3, 7.16, 9.92], [8.89, 10.14, 10.23], [6.23, 0.82, 4.74], [9.21, 7.81, 5.86], [4.37, 9.72, 9.72], [1.32, 9.78, 10.54], [1.41, 3.54, 3.45], [9.56, 7.13, 10.39], [0.45, 3.93, 0.21], [8.81, 2.62, 4.09], [4.37, 5.1, 0.94], [9.85, 5.6, 3.3], [2.17, 6.68, 10.28], [7.79, 4.74, 0.92], [4.07, 6.24, 4.26], [2.64, 8.44, 2.22], [5.2, 3.34, 3.45], [3.21, 1.27, 1.8]], "O": [[7.45, 9.19, 2.74], [4.42, 9.21, 2.44], [5.74, 8.86, 0.13], [7.31, 8.23, 5.86], [9.28, 8.71, 1.0], [9.69, 9.68, 6.46], [2.5, 7.89, 4.19], [9.16, 6.19, 1.41], [5.98, 4.55, 2.17], [0.02, 0.72, 7.61], [5.35, 4.86, 4.93], [9.42, 7.72, 3.68], [0.27, 5.81, 10.05], [5.43, 9.86, 5.04], [4.28, 1.35, 3.69], [6.87, 2.9, 4.79], [10.42, 4.4, 7.47], [2.33, 9.71, 8.72], [2.34, 6.95, 8.34], [4.25, 6.42, 10.18], [2.45, 4.87, 0.3], [4.9, 5.2, 7.67], [3.1, 8.67, 0.1], [8.31, 0.6, 4.72], [4.72, 7.49, 5.97], [5.75, 7.44, 3.8], [7.99, 5.96, 9.98], [7.97, 8.46, 9.61], [6.35, 6.71, 1.11], [1.04, 7.88, 0.84], [10.6, 0.26, 0.34], [0.62, 7.88, 6.11], [4.08, 2.85, 9.59], [1.77, 1.46, 3.56], [5.57, 0.27, 8.91], [8.38, 4.25, 2.89], [2.77, 6.11, 5.95], [6.6, 1.58, 2.7], [1.32, 2.89, 9.35], [9.58, 2.24, 6.11], [4.85, 2.09, 5.97], [8.31, 0.63, 8.67], [9.22, 6.78, 7.61], [1.92, 10.34, 1.77], [10.6, 8.99, 9.41], [3.31, 4.34, 3.64], [9.72, 1.83, 2.53], [4.98, 8.17, 8.51], [3.67, 6.6, 2.19], [9.3, 3.65, 0.19], [2.63, 1.66, 7.66], [4.91, 0.45, 0.89], [7.6, 0.12, 0.66], [6.41, 2.64, 8.45], [7.75, 4.51, 7.08], [1.75, 2.94, 5.62], [4.1, 3.04, 1.58], [1.4, 2.39, 1.42], [5.93, 4.59, 10.33], [10.44, 3.75, 4.3], [9.2, 5.77, 5.37], [2.73, 0.77, 10.33], [10.17, 10.07, 2.98], [7.0, 0.8, 6.69], [0.47, 4.72, 2.07], [0.9, 5.93, 4.21], [2.15, 10.39, 5.87], [6.53, 2.35, 0.19]], "Si": [[5.87, 8.33, 5.19], [5.66, 3.09, 9.85], [2.72, 2.01, 9.23], [9.07, 8.93, 2.6], [6.79, 1.03, 8.27], [9.17, 5.27, 6.96], [6.4, 1.04, 1.17], [1.59, 6.96, 5.21]], "Ti": [[3.97, 6.75, 7.59], [0.2, 0.71, 2.17], [5.96, 8.35, 2.0], [8.97, 0.58, 6.54]], "Zr": [[0.57, 2.69, 7.24], [5.97, 3.86, 6.56], [2.97, 1.34, 5.45], [0.95, 9.72, 7.24]]}}, "density": {"method": "The volume that VASP's r²SCAN+rVV10 gave after the learned potential's quench.", "known_error": "It was 4% from the measured density (root mean square) in 45 oxide glasses and dense films.", "g_per_cm3": 6.7}, "thermal_conductivity": {"method": "Calculated by the harmonic theory of Allen and Feldman, in r²SCAN+rVV10 without spin, by our plane-wave PAW DFT code. That relaxed the cell's atoms again at its volume, to 0.003 eV/Å, and found its force constants by perturbation theory, at 500 eV and Γ. They were interpolated to 4×4×4 wavevectors, with the long-ranged forces of the Born charges. A mode's diffusivity sums its couplings to the others by the heat flux, and we gave that sum's delta function a Gaussian's standard deviation of 1.2 meV, which is four spacings of the lower half of the modes. The modes have Bose–Einstein statistics, and the structure is frozen at every temperature. Anharmonicity, the long free paths of sound waves, any electrons' heat and a film's interfaces are left out.", "known_error": "It usually reads low, and it failed its check on films. For about 55 bulk oxide glasses at room temperature, it gave a median 0.8 of the measured value, and 0.65 to 1.1 for eight in ten. About a quarter of those were measured as diffusivities, which we multiplied by our own heat capacities. For 19 oxide and nitride films the median was 0.8 too, but that range was 0.5 to 1.6, and it predicted the changes between one laboratory's films no better than assuming none. In–Zn and In–Ga–Zn oxides read 0.45 to 0.75, and no oxide of Hf or Zr could be checked. Other temperatures are nearly unchecked, and the cold values can be much lower still, as Si₃N₄'s was at 100 K.", "at_300_k_w_per_m_k": 0.767, "along_x_y_and_z_at_300_k_w_per_m_k": [0.845, 0.771, 0.685], "by_temperature_w_per_m_k": {"100 K": 0.367, "150 K": 0.515, "200 K": 0.627, "250 K": 0.708, "300 K": 0.767, "400 K": 0.843, "500 K": 0.886, "600 K": 0.913}}, "dielectric_response": {"method": "Perturbation theory in r²SCAN+rVV10 by our DFT code, on a shifted 2×2×2 mesh, with the ions' part from the harmonic modes at Γ. One soft mode can dominate that part in a cell.", "known_error": "These weren't themselves checked against measurements. In 356 oxide cells both constants were a median 2% above those of a method in VASP, whose static constant erred by about 25% against measured oxides. That one was 1.6 to 1.8 times too high for five of nine films with much La or Zr, and only 0.4 to 0.6 of the four highest measured constants, those of Nb₂O₅, SrTa₂O₆, LaLuO₃ and a bismuth borate.", "electronic_dielectric_constant": 3.97, "static_dielectric_constant": 16.3, "mean_born_charges_e": {"Hf": 4.85, "O": -2.28, "Si": 3.71, "Ti": 4.51, "Zr": 4.97}}, "run_times": ["r²SCAN+rVV10 relaxation, perturbation theory with a field and Allen–Feldman sums in our DFT code (102 atoms): 702 s on 16 vCPUs (AMD EPYC)."]}